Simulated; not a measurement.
{"formula": "Ba5Mg2In", "space_group": "Pbam", "property": "electric field gradients and quadrupole couplings", "method": {"name": "r²SCAN", "program": "dft", "known_error": "These runs use the DFT code's usual PAW data, as the ground state did."}, "notes": ["The gradients are for atoms at rest. Vzz is the tensor's principal value of largest size. A coupling is the size of eQVzz/h, for the isotope's tabulated quadrupole moment Q (Stone, IAEA, INDC(NDS)-0833, 2021). A site's number counts its element's sites in the structure's order.", "Spin–orbit coupling is left out, which can move the gradients at and beside In. In our tests it moved some heavy elements' by next to nothing, and Bi's in Bi₂Se₃ by over half.", "The gradients are those of the magnetic state, whose order, uneven filling of the orbitals or slight distortion can give a site a gradient or an asymmetry that the structure's symmetry forbids. Where it makes a site's atoms differ, the largest is given. An NQR line leaves out the hyperfine field of that order, which would split it."], "caution": "Some of these results are doubtful; see the notes after them.", "structure": {"cell": {"a": 7.885, "b": 15.037, "c": 6.218}, "sites": [["Ba", "2a", 0, 0, 0], ["Ba", "4g", 0.1508, 0.2815, 0], ["Ba", "4h", 0.1497, 0.6021, 0.5], ["Mg", "4h", 0.1208, 0.8664, 0.5], ["In", "2c", 0, 0.5, 0]], "relaxed_in": "r²SCAN", "starting_structure": "a calculated one from the Alexandria database"}, "values": {"sites": {"Ba1": {"Vzz_1e21_V_per_m2": 5.79, "asymmetry": 0.01, "isotope": "137Ba", "quadrupole_coupling_size_MHz": 33.1, "highest_NQR_line_MHz": 16.5}, "Ba2": {"Vzz_1e21_V_per_m2": 6.88, "asymmetry": 0.23, "isotope": "137Ba", "quadrupole_coupling_size_MHz": 39.3, "highest_NQR_line_MHz": 19.8}, "Ba3": {"Vzz_1e21_V_per_m2": 2.99, "asymmetry": 0.5, "isotope": "137Ba", "quadrupole_coupling_size_MHz": 17.1, "highest_NQR_line_MHz": 8.89}, "Mg": {"Vzz_1e21_V_per_m2": 0.5, "asymmetry": 0.19, "isotope": "25Mg", "quadrupole_coupling_size_MHz": 2.4, "highest_NQR_line_MHz": 0.716}, "In": {"Vzz_1e21_V_per_m2": 5.66, "asymmetry": 0.02, "Vzz_axis": "at 49° to its shortest bond (to Ba)", "isotope": "115In", "quadrupole_coupling_size_MHz": 106, "highest_NQR_line_MHz": 17.6}}}, "ground_state": {"method": "r²SCAN", "program": "dft", "energy_above_hull_meV_per_atom": null, "magnetic_order": "antiferromagnetic"}, "notes_on_the_results": {"notes": ["Among the atoms of In, Vzz lies along 2 different directions.", "At Ba1, Ba2, Ba3 and Mg, a coarser mesh of k-points may change the gradient by up to a quarter, or by 0.04 × 10²¹ V/m² where it is small.", "The remaining notes are on the crystal's structure and ground state.", "Only some starts reach its moments, and DFT often gives such a metal moments that the real one lacks, so this one's may not be real.", "We don't give the energy above the hull, which is in doubt."]}, "run_times": {"this_property": ["r²SCAN single point with electric field gradients (16 atoms, 252 k-points, spin-polarised): 2.6 min on 16 vCPUs (Intel Xeon).", "r²SCAN single point with electric field gradients on a coarser k-mesh as a check (16 atoms, 140 k-points, spin-polarised): 6.3 min on 16 vCPUs (Intel Xeon).", "Together these used 2.4 vCPU-hours."]}}